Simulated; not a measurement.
{"material": "amorphous Si₆₁Sr₃₉ oxynitride with 14% N", "family": "silicate glasses and oxynitrides", "design": {"base": "Si", "second": "Sr", "second_percent": 39, "third": null, "third_percent": 0, "fourth": null, "fourth_percent": 0, "nitrogen": 14}, "nominal_atomic_percent": {"N": 8.41, "O": 51.66, "Si": 24.35, "Sr": 15.57}, "method": "One cell of this glass, which learned potentials quenched from the melt and DFT then relaxed. One cell's values scatter about the glass's. Springs kept the hot anions from pairing. So fast a quench leaves more disorder than a real glass has, and the composition may really crystallise or unmix. VASP then calculated the cells in r²SCAN+rVV10 at one k-point, without spin. A cell counts as relaxed if no force is over 0.15 eV/Å. A learned potential proposes how the ions follow a strain or a field, and directions in which it slides are pinned. That can leave one cell's modulus a fifth too high. The moduli are Voigt's averages, an upper bound. Neighbours are counted within 1.32 times the cation's usual distance to its three nearest anions, and their means are over the cations. The mean bond length averages each kind of bond's median. The formation energy is from the elements' crystals and molecules, whose runs had their own cutoff and k-meshes, with no correction. The electrons' responses are plain r²SCAN's. The spectrum is of independent electrons on a finer mesh, with the empty bands raised by HSE06's shift. Tauc's line is fitted where α is 30,000 to 200,000 per cm, and no gap is given where it ends well below the cells' lowest transitions. The index is at 633 nm, from ε∞ in a finite field, with that spectrum's dispersion.", "check_against_measurements": {"summary": "Against measurements on dense films and bulk glasses of oxides and oxynitrides, this method's mean error, and its root-mean-square error in a change, were: density 1% low and 5% (45 cases); Young's modulus 18% low and 21% (29 cases); index 1% high and 3% (34 cases); dielectric constant κ 3% low and 37% (76 cases); Tauc gap 13% low and 23% (31 cases, and 1 with no value). Over amorphous materials of all sorts, they were 1% high and 2% for 50 bond lengths, and 1% high and 13% for 53 coordination numbers. No formation energy or thermal conductivity was compared.", "properties": {"density": {"bar": "met", "least_change_taken_as_resolved": "12%"}, "Young's modulus": {"bar": "missed, with an error in a change of 21% (23% among films), against a bar of 11% and 64% for predicting no change", "least_change_taken_as_resolved": "26%"}, "refractive index": {"bar": "missed, with an error in a change of 4.1% among films, against a bar of 3.5% and 19% for predicting no change", "least_change_taken_as_resolved": "7%"}, "dielectric constant κ": {"bar": "missed, with an error in a change of 37% (45% among films), against a bar of 15% and 90% for predicting no change", "least_change_taken_as_resolved": "57%"}, "Tauc gap": {"bar": "missed, with an error in a change of 23%, against a bar of 9% and 39% for predicting no change", "least_change_taken_as_resolved": "26%"}, "mean bond length": {"bar": "missed, with an error in a change of 2.7% among films, against a bar of 2% and 22% for predicting no change", "least_change_taken_as_resolved": "4%"}, "mean coordination number": {"bar": "missed, with an error in a change of 13% (15% among films), against a bar of 10% and 69% for predicting no change", "least_change_taken_as_resolved": "17%"}}}, "atoms_in_the_cell": {"N": 8, "O": 51, "Si": 24, "Sr": 15}, "density_g_per_cm3": 3.52, "youngs_modulus_gpa": 78.201, "mean_coordination": 5.256, "mean_bond_length_angstrom": 2.17, "formation_energy_ev_per_atom": -2.864, "static_dielectric_constant": 9.911, "refractive_index": 1.693, "tauc_gap_ev": 5.399, "bulk_modulus_gpa": 59.803, "shear_modulus_gpa": 30.498, "electronic_dielectric_constant": 2.81, "hse06_gap_between_levels_at_gamma_ev": 4.446, "failures": [], "structure_from_the_learned_potential": {"cubic_cell_side_angstrom": 11.131, "positions_angstrom": {"N": [[8.405, 3.142, 4.793], [2.815, 9.928, 2.876], [9.194, 11.023, 7.426], [5.067, 5.246, 4.174], [4.782, 8.641, 9.584], [6.908, 6.792, 8.625], [8.692, 4.711, 7.96], [6.594, 9.683, 7.936]], "O": [[2.642, 9.955, 10.809], [3.046, 6.991, 2.913], [0.366, 1.943, 3.386], [2.09, 3.994, 3.493], [8.826, 8.126, 2.355], [7.736, 1.342, 0.209], [2.513, 7.338, 10.769], [4.301, 8.483, 1.119], [2.04, 4.497, 9.683], [7.076, 3.759, 2.538], [10.451, 4.407, 3.153], [0.322, 5.015, 8.089], [4.363, 1.387, 7.245], [2.384, 7.919, 7.602], [4.803, 8.184, 3.878], [0.405, 10.321, 4.124], [7.537, 4.86, 10.497], [0.902, 3.518, 1.287], [9.83, 8.738, 8.838], [3.657, 5.537, 7.891], [8.12, 8.79, 10.999], [5.881, 1.848, 3.837], [10.457, 4.611, 5.721], [6.548, 1.711, 8.792], [2.341, 9.462, 5.634], [2.742, 0.753, 4.711], [4.195, 3.204, 9.149], [10.763, 8.21, 0.123], [4.957, 7.729, 7.024], [4.315, 0.899, 0.288], [9.291, 6.555, 10.03], [10.752, 2.848, 7.621], [1.672, 1.126, 0.486], [6.757, 9.893, 1.751], [2.13, 2.837, 7.693], [8.286, 1.369, 2.847], [0.324, 2.768, 9.962], [5.833, 3.299, 6.621], [9.265, 10.576, 1.469], [4.592, 3.868, 1.851], [8.627, 5.869, 4.302], [6.3, 6.048, 1.953], [3.237, 6.519, 5.518], [4.449, 5.285, 10.535], [6.772, 0.695, 6.363], [7.898, 9.725, 5.414], [0.177, 7.717, 6.155], [0.676, 9.92, 7.625], [10.182, 1.753, 0.87], [2.862, 0.811, 9.211], [10.624, 11.121, 9.744]], "Si": [[5.996, 8.166, 8.346], [2.02, 10.484, 4.306], [3.688, 8.548, 2.642], [6.057, 1.869, 7.266], [10.341, 10.283, 8.422], [9.4, 4.464, 4.481], [7.346, 2.531, 3.632], [8.797, 1.016, 1.345], [2.937, 0.417, 10.797], [7.685, 10.446, 6.875], [3.562, 6.915, 7.042], [0.673, 3.432, 2.998], [3.61, 4.75, 9.329], [10.14, 4.364, 7.281], [5.705, 4.751, 2.662], [9.484, 8.162, 10.314], [3.557, 8.541, 10.739], [0.474, 2.264, 0.349], [8.073, 5.689, 9.188], [1.233, 8.754, 6.616], [4.147, 6.631, 4.148], [3.393, 2.062, 8.342], [0.926, 3.561, 8.634], [8.202, 9.297, 1.495]], "Sr": [[9.052, 1.869, 9.16], [8.701, 5.717, 1.698], [3.938, 10.115, 7.481], [6.907, 5.332, 6.176], [2.689, 5.307, 1.19], [3.576, 1.677, 2.588], [5.979, 3.118, 10.978], [6.334, 10.716, 10.358], [9.567, 8.177, 4.664], [10.2, 1.103, 5.21], [6.073, 6.964, 11.06], [6.175, 10.515, 3.99], [3.63, 3.416, 5.368], [0.537, 9.997, 1.409], [0.74, 7.027, 9.28]]}}, "structure_relaxed_by_dft": {"cubic_cell_side_angstrom": 11.122, "positions_angstrom": {"N": [[8.401, 3.125, 4.813], [2.835, 9.935, 2.871], [9.188, 11.038, 7.438], [5.052, 5.229, 4.178], [4.784, 8.648, 9.565], [6.912, 6.795, 8.615], [8.688, 4.726, 7.945], [6.591, 9.676, 7.902]], "O": [[2.631, 9.937, 10.799], [3.036, 6.991, 2.906], [0.37, 1.93, 3.385], [2.084, 3.994, 3.498], [8.786, 8.098, 2.352], [7.737, 1.348, 0.219], [2.519, 7.321, 10.746], [4.304, 8.469, 1.106], [2.043, 4.491, 9.68], [7.065, 3.75, 2.552], [10.426, 4.387, 3.144], [0.335, 5.025, 8.079], [4.372, 1.389, 7.236], [2.388, 7.924, 7.601], [4.807, 8.171, 3.871], [0.416, 10.303, 4.103], [7.552, 4.859, 10.497], [0.903, 3.518, 1.288], [9.816, 8.756, 8.838], [3.659, 5.537, 7.888], [8.105, 8.795, 10.997], [5.875, 1.833, 3.84], [10.453, 4.625, 5.708], [6.556, 1.715, 8.784], [2.336, 9.445, 5.624], [2.764, 0.748, 4.728], [4.194, 3.197, 9.146], [10.755, 8.218, 0.131], [4.958, 7.716, 7.013], [4.324, 0.887, 0.266], [9.292, 6.562, 10.017], [10.746, 2.859, 7.616], [1.686, 1.126, 0.484], [6.737, 9.904, 1.769], [2.133, 2.837, 7.679], [8.293, 1.372, 2.857], [0.33, 2.762, 9.952], [5.83, 3.312, 6.618], [9.254, 10.56, 1.485], [4.579, 3.836, 1.854], [8.594, 5.848, 4.297], [6.267, 6.027, 1.943], [3.22, 6.53, 5.511], [4.461, 5.283, 10.531], [6.77, 0.699, 6.351], [7.924, 9.74, 5.395], [0.15, 7.718, 6.194], [0.683, 9.931, 7.632], [10.186, 1.744, 0.876], [2.866, 0.797, 9.189], [10.616, 0.002, 9.764]], "Si": [[5.996, 8.164, 8.333], [2.032, 10.477, 4.3], [3.69, 8.543, 2.632], [6.058, 1.875, 7.256], [10.339, 10.297, 8.426], [9.386, 4.448, 4.482], [7.343, 2.523, 3.647], [8.8, 1.014, 1.356], [2.936, 0.406, 10.777], [7.697, 10.451, 6.868], [3.554, 6.912, 7.034], [0.669, 3.425, 2.998], [3.615, 4.748, 9.326], [10.141, 4.381, 7.27], [5.683, 4.73, 2.669], [9.475, 8.169, 10.311], [3.558, 8.532, 10.719], [0.482, 2.262, 0.348], [8.076, 5.692, 9.182], [1.225, 8.755, 6.621], [4.137, 6.619, 4.142], [3.394, 2.06, 8.33], [0.926, 3.56, 8.622], [8.177, 9.29, 1.507]], "Sr": [[9.046, 1.898, 9.161], [8.668, 5.698, 1.709], [3.944, 10.117, 7.427], [6.889, 5.351, 6.178], [2.693, 5.296, 1.191], [3.586, 1.658, 2.574], [5.983, 3.125, 10.978], [6.343, 10.718, 10.343], [9.551, 8.13, 4.658], [10.148, 1.054, 5.165], [6.073, 6.968, 11.053], [6.127, 10.491, 4.028], [3.613, 3.389, 5.359], [0.538, 10.003, 1.408], [0.737, 7.032, 9.273]]}}, "run_times": ["melt and quench on the learned potential PET-MAD-S 1.6 (with VASP's single points, to correct its pressure), 6 runs (95 to 98 atoms): 4,272 to 8,316 s each on 4 vCPUs (AMD EPYC, Intel Xeon).", "r²SCAN+rVV10 relaxation in VASP, 6 runs (95 to 98 atoms): 289 to 593 s each on 16 vCPUs (AMD EPYC, Intel Xeon).", "r²SCAN response to a field in VASP, 4 runs (95 to 98 atoms): 743 to 1,677 s each on 16 vCPUs (AMD EPYC, Intel Xeon).", "r²SCAN+rVV10 force constants in VASP, 4 runs (95 to 98 atoms): 478 to 762 s each on 16 vCPUs (AMD EPYC, Intel Xeon).", "r²SCAN+rVV10 elastic constants in VASP, 6 runs (95 to 98 atoms): 659 to 1,120 s each on 16 vCPUs (AMD EPYC, Intel Xeon).", "HSE06 levels in VASP, 4 runs (95 to 98 atoms): 175 to 214 s each on 16 vCPUs (AMD EPYC, Intel Xeon).", "r²SCAN optical spectrum in VASP, 4 runs (95 to 98 atoms): 380 to 832 s each on 16 vCPUs (AMD EPYC, Intel Xeon)."]}